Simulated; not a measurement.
{"material": "ZrIr₂ on β-Ga₂O₃(001)", "family": "contacts to zinc oxide and gallium oxide", "design": {"semiconductor": "beta-Ga2O3", "face": "(001)", "contact": "ZrIr2"}, "name": "ZrIr₂ on β-Ga₂O₃(001)", "semiconductor": "beta-Ga2O3", "semiconductor_face": "(001)", "contact": "ZrIr2", "contact_structure": "relaxed from COD 1522490", "contact_space_group": "Fd-3m", "spin": "none, so any magnetic order is left out", "terminating_element": null, "segregated_element": null, "method": "Periodic cells of alternating semiconductor and contact, each with two interfaces and its own orientation of the contact, which takes the strain. The learned potential PET-MAD chose each cell's endings and arrangement. The DFT code then relaxed all but the semiconductor's middle in r²SCAN (PAW, 480 eV). A barrier joins r²SCAN's Fermi level to the bulk's HSE06 band edges through the electrostatic potential in that middle. It and the interface energy are means of the cell's two interfaces. The interface energy is against the bulk semiconductor and the strained contact, whose strain energy is the learned potential's, at the chemical potentials given, which are in the middle of any range that is left free, and against the pure element for any added atoms. That with no reservoir has each cell at the potentials that favour it least, of those that the two crystals allow. A relaxation has settled once its forces are under 0.12 eV/Å and the next step promises under 0.03 eV, or once they are under 0.35 eV/Å and two steps have gained under 0.03 eV.", "check_against_measurements": {"summary": "This method failed its comparison with measurements on such contacts. Against published electron barriers of 28 contacts on ZnO and β-Ga₂O₃, it was 0.57 eV off (root mean square), and 0.28 eV too low on average. The difference between two contacts was 0.75 eV off, which is worse than the 0.25 eV of predicting none, as it makes barriers vary with the metal far more than measured ones do. Compounds and interface energies are unchecked. That comparison came before the search was made to favour stoichiometric faces, and a rerun of most of its cases was still worse than predicting none. The calculated gaps of ZnO and β-Ga₂O₃ are only 2.50 and 4.19 eV, against a measured 3.35 (as quoted in Allen's thesis, University of Canterbury, 2008) and 4.88 (as quoted by Mock et al., Physical Review B 96, 245205, 2017), so hole barriers are probably too low. So these values are this method's, and aren't known to be a real contact's.", "properties": {}}, "notes": ["every interface is clean and at 0 K; the search lets the outer 3 to 4 Å of each crystal mix, which for a reactive metal can take up most or all of the contact, as that may be only 11 Å thick", "the search is short and can miss the lowest arrangement, and the barriers have no image lowering or band bending", "the k-mesh is shifted to leave out the zone's centre, so states at a band's very edge aren't sampled; a negative barrier means that the Fermi level lies in the band, and its size is rough", "in choosing the cells, any more or less O than a stoichiometric face has was priced at whichever end of the semiconductor's range of chemical potentials favours it least"], "caution": "Some of these results are doubtful; see the notes after them.", "electron_barrier_eV": 0.05, "hole_barrier_eV": 4.13, "hse06_band_gap_eV": 4.19, "interface_energy_J_per_m2": -0.23, "interface_energy_with_no_reservoir_J_per_m2": 1.21, "values_are": "means over the cells", "cells_without_a_result": 0, "barrier_standard_error_eV": 0.27, "barrier_standard_error_is": "from the 0.27 eV by which such a contact's cells usually scatter", "chemical_potentials_against_the_elements_eV": {"Ga": -2.61, "O": -1.74, "Zr": -1.12, "Ir": -0.56}, "cells": [{"contact_face": "(110)", "contact_strains_percent": [3.8, -6.9], "area_angstrom2": 74.5, "formula": "Ga65Ir32O102Zr21", "electron_barrier_eV": 0.05, "hole_barrier_eV": 4.13, "interface_energy_J_per_m2": -0.23, "rough_electron_barriers_at_the_semiconductors_upper_and_lower_faces_from_the_field_in_its_middle_eV": [0.13, -0.02], "k_mesh": [4, 4, 1], "largest_force_eV_per_angstrom": 0.103, "relaxation_settled": true, "thickest_mixed_layer_angstrom": 1.1, "contact_atoms": 53, "contact_atoms_over_3.6_angstrom_from_the_semiconductors": 31, "structure_from_the_learned_potential": {"lattice_angstrom": [[4.557, 6.128, 0.0], [-7.596, 6.128, 0.0], [-0.243, -0.905, 36.332]], "species": ["Ir", "Ir", "Zr", "Zr", "Zr", "Zr", "Ir", "Ir", "Ir", "Ir", "Ir", "Ir", "Ir", "Zr", "Zr", "Zr", "Zr", "Zr", "O", "O", "O", "O", "O", "O", "O", "O", "Ga", "O", "Ga", "O", "Ga", "O", "Ga", "O", "Ga", "Ga", "Ga", "Ga", "O", "O", "O", "O", "O", "O", "O", "O", "Ga", "Ga", "Ga", "Ga", "O", "O", "O", "O", "Ga", "Ga", "Ga", "Ga", "O", "O", "O", "O", "O", "O", "O", "O", "Ga", "Ga", "Ga", "Ga", "O", "O", "O", "O", "Ga", "Ga", "Ga", "Ga", "O", "O", "O", "O", "O", "O", "O", "O", "Ga", "Ga", "Ga", "Ga", "O", "O", "O", "O", "Ga", "Ga", "Ga", "Ga", "O", "O", "O", "O", "O", "O", "O", "O", "Ga", "Ga", "Ga", "Ga", "O", "O", "O", "O", "Ga", "Ga", "Ga", "Ga", "O", "O", "O", "O", "O", "O", "O", "O", "Ga", "Ga", "Ga", "Ga", "O", "O", "O", "O", "Ga", "Ga", "Ga", "Ga", "O", "O", "O", "O", "O", "O", "O", "O", "Ga", "Ga", "Ga", "Ga", "O", "O", "O", "O", "Ga", "Ga", "Ga", "Ga", "O", "O", "O", "O", "O", "O", "O", "O", "Ga", "Ga", "Ga", "Ga", "O", "O", "Ga", "O", "Ga", "O", "Ga", "Ga", "O", "O", "O", "O", "O", "O", "Zr", "Zr", "Zr", "Ir", "Zr", "Ga", "Ir", "Ir", "Ir", "Ir", "Ir", "Ir", "Ir", "Ir", "Zr", "Zr", "Zr", "Zr", "Ir", "Ir", "Ir", "Ir", "Ir", "Ir", "Ir", "Ir", "Zr", "Zr", "Zr", "Zr", "Ir", "Ir", "Ir", "Ir", "Ir", "Ir"], "cartesian_positions_angstrom": [[1.335, 5.555, -15.988], [-2.359, 8.592, -15.676], [-4.283, 4.044, -15.675], [-0.398, 0.853, -15.771], [-1.089, 4.034, -15.699], [-4.77, 7.33, -15.365], [-4.248, 10.3, -15.26], [-0.386, 7.15, -14.964], [-1.882, 11.015, -14.374], [1.098, 3.507, -14.204], [-2.628, 5.838, -14.199], [2.081, 7.483, -14.134], [0.803, 1.136, -13.474], [-1.733, 8.909, -12.992], [-2.679, 3.462, -12.776], [-0.1, 5.561, -12.711], [3.299, 5.356, -12.687], [-4.686, 5.923, -12.251], [1.538, 4.249, -12.001], [-4.603, 3.753, -11.861], [-3.179, 9.827, -11.834], [-1.193, 4.036, -11.617], [-0.036, 6.376, -10.823], [3.116, 6.138, -10.751], [-3.219, 6.233, -10.72], [-5.977, 6.105, -10.656], [1.51, 3.393, -10.329], [1.588, 8.464, -10.116], [-3.114, 9.426, -10.035], [-1.56, 8.43, -10.044], [0.0, 9.4, -9.989], [0.101, 2.263, -9.967], [-1.396, 3.274, -9.936], [-4.646, 8.457, -9.937], [-1.585, 6.519, -9.633], [1.539, 6.526, -9.627], [0.046, 0.376, -9.581], [-4.576, 6.592, -9.356], [1.474, 4.679, -8.95], [-1.533, 4.709, -8.82], [-3.029, 10.787, -8.815], [-4.545, 4.627, -8.77], [0.007, 6.766, -8.206], [3.037, 6.743, -8.185], [-3.037, 6.754, -8.122], [-6.084, 6.719, -8.087], [0.005, 4.885, -7.436], [3.034, 4.858, -7.435], [-3.031, 4.839, -7.37], [-1.523, 10.962, -7.363], [-3.028, 2.904, -7.217], [-0.024, 2.944, -7.208], [-1.515, 9.039, -7.188], [-4.559, 9.062, -7.186], [0.006, 8.043, -6.822], [-1.516, 1.915, -6.813], [-6.095, 8.108, -6.809], [-3.041, 8.084, -6.785], [-3.053, 11.328, -6.272], [-4.551, 5.207, -6.262], [1.52, 5.198, -6.301], [-1.508, 5.22, -6.274], [0.003, 7.613, -5.058], [-1.52, 1.478, -5.053], [-3.04, 7.608, -5.041], [-6.081, 7.627, -5.056], [-3.038, 10.878, -4.484], [-4.557, 4.751, -4.484], [1.519, 4.751, -4.484], [-1.519, 4.751, -4.484], [0.0, 3.757, -4.196], [-4.557, 9.885, -4.196], [-3.038, 3.757, -4.196], [-1.519, 9.885, -4.196], [0.0, 1.848, -3.866], [-4.557, 7.976, -3.866], [1.519, 7.976, -3.866], [-1.519, 7.976, -3.866], [-3.038, 12.213, -3.178], [-4.557, 6.085, -3.178], [1.519, 6.085, -3.178], [-1.519, 6.085, -3.178], [0.0, 8.141, -2.462], [-1.519, 2.013, -2.462], [-3.038, 8.141, -2.462], [-6.076, 8.141, -2.462], [0.0, 6.251, -1.775], [3.038, 6.251, -1.775], [-3.038, 6.251, -1.775], [-6.076, 6.251, -1.775], [0.0, 4.341, -1.445], [3.038, 4.341, -1.445], [-3.038, 4.341, -1.445], [-1.519, 10.469, -1.445], [0.0, 9.476, -1.156], [-1.519, 3.348, -1.156], [-3.038, 9.476, -1.156], [1.519, 3.348, -1.156], [0.0, 0.476, -0.616], [-4.557, 6.604, -0.616], [1.519, 6.604, -0.616], [-1.519, 6.604, -0.616], [0.0, 9.008, 0.616], [-1.519, 2.88, 0.616], [-3.038, 9.008, 0.616], [1.519, 2.88, 0.616], [0.0, 0.008, 1.156], [-4.557, 6.136, 1.156], [1.519, 6.136, 1.156], [-1.519, 6.136, 1.156], [0.0, 5.143, 1.445], [3.038, 5.143, 1.445], [-3.038, 5.143, 1.445], [-6.076, 5.143, 1.445], [0.0, 3.233, 1.775], [-4.557, 9.361, 1.775], [-3.038, 3.233, 1.775], [-1.519, 9.361, 1.775], [0.0, 1.343, 2.462], [-4.557, 7.471, 2.462], [1.519, 7.471, 2.462], [-1.519, 7.471, 2.462], [0.0, 9.527, 3.178], [-1.519, 3.399, 3.178], [-3.038, 9.527, 3.178], [1.519, 3.399, 3.178], [0.0, 7.636, 3.866], [-1.519, 1.509, 3.866], [-3.038, 7.636, 3.866], [-6.076, 7.636, 3.866], [0.0, 5.727, 4.196], [3.038, 5.727, 4.196], [-3.038, 5.727, 4.196], [-6.076, 5.727, 4.196], [-4.557, 4.734, 4.484], [-1.519, 4.734, 4.484], [-3.038, 10.861, 4.484], [1.519, 4.734, 4.484], [0.0, 1.861, 5.054], [-4.557, 7.989, 5.084], [1.525, 8.013, 5.028], [-1.523, 8.026, 5.024], [-4.59, 4.292, 6.283], [-1.529, 4.258, 6.248], [-3.02, 10.443, 6.319], [1.538, 4.264, 6.275], [-1.528, 7.531, 6.758], [1.546, 7.518, 6.767], [0.004, 1.387, 6.806], [-4.55, 7.54, 6.861], [0.007, 6.549, 7.065], [3.048, 6.536, 7.178], [-3.031, 6.551, 7.169], [-6.075, 6.583, 7.254], [-0.01, 4.652, 7.34], [-3.048, 4.634, 7.37], [3.061, 4.623, 7.431], [-1.525, 10.794, 7.498], [-2.979, 2.733, 8.072], [-0.001, 2.777, 8.095], [-1.549, 8.802, 8.136], [-4.508, 8.878, 8.227], [-1.492, 4.866, 8.762], [1.623, 4.781, 8.821], [-4.556, 4.703, 8.823], [-2.94, 10.913, 9.037], [0.019, 8.939, 9.362], [1.432, 2.963, 9.434], [-1.493, 2.959, 9.478], [-3.01, 8.997, 9.617], [0.195, 7.103, 9.696], [3.182, 7.196, 9.926], [-1.433, 6.292, 9.946], [-6.011, 7.348, 10.084], [1.702, 6.155, 10.056], [-3.155, 6.957, 10.073], [-7.433, 6.12, 10.426], [-4.018, 5.257, 10.522], [-3.03, 3.47, 10.569], [-0.057, 3.481, 10.666], [-1.42, 8.912, 10.754], [-4.35, 9.288, 11.054], [1.543, 5.348, 11.7], [-1.164, 6.14, 11.805], [-5.031, 7.453, 11.898], [-0.212, 4.458, 12.488], [-1.025, 8.066, 12.626], [-2.998, 3.1, 12.671], [2.963, 4.371, 12.773], [-1.121, 1.642, 12.772], [-4.842, 4.915, 12.781], [-7.148, 6.05, 12.881], [1.11, 2.355, 13.954], [-2.736, 5.163, 14.166], [1.37, 7.268, 14.27], [-2.184, 10.067, 14.185], [-2.589, 7.631, 14.931], [1.305, 4.733, 15.053], [-5.12, 6.425, 15.226], [-1.356, 3.191, 15.379], [0.162, 9.319, 15.498], [3.825, 6.106, 15.49], [-4.416, 9.237, 15.596], [-0.683, 6.155, 15.605], [1.51, 6.753, 16.872], [-2.166, 9.771, 16.765], [0.918, 2.433, 16.724], [-2.949, 5.576, 16.757], [-2.954, 3.141, 17.828], [-6.764, 6.109, 17.737], [2.734, 4.567, 18.011], [-1.02, 7.665, 18.053], [-4.159, 7.617, 18.086], [-0.33, 4.573, 17.991], [-1.061, 1.554, 18.351], [-4.827, 4.727, 18.496], [-2.477, 5.385, 19.416], [1.191, 2.142, 19.499], [1.227, 7.108, 19.53], [-2.577, 9.949, 19.312]]}, "structure_relaxed_in_r2scan": {"lattice_angstrom": [[4.557, 6.128, 0.0], [-7.596, 6.128, 0.0], [-0.218, -0.922, 36.344]], "species": ["Ir", "Ir", "Zr", "Zr", "Zr", "Zr", "Ir", "Ir", "Ir", "Ir", "Ir", "Ir", "Ir", "Zr", "Zr", "Zr", "Zr", "Zr", "O", "O", "O", "O", "O", "O", "O", "O", "Ga", "O", "Ga", "O", "Ga", "O", "Ga", "O", "Ga", "Ga", "Ga", "Ga", "O", "O", "O", "O", "O", "O", "O", "O", "Ga", "Ga", "Ga", "Ga", "O", "O", "O", "O", "Ga", "Ga", "Ga", "Ga", "O", "O", "O", "O", "O", "O", "O", "O", "Ga", "Ga", "Ga", "Ga", "O", "O", "O", "O", "Ga", "Ga", "Ga", "Ga", "O", "O", "O", "O", "O", "O", "O", "O", "Ga", "Ga", "Ga", "Ga", "O", "O", "O", "O", "Ga", "Ga", "Ga", "Ga", "O", "O", "O", "O", "O", "O", "O", "O", "Ga", "Ga", "Ga", "Ga", "O", "O", "O", "O", "Ga", "Ga", "Ga", "Ga", "O", "O", "O", "O", "O", "O", "O", "O", "Ga", "Ga", "Ga", "Ga", "O", "O", "O", "O", "Ga", "Ga", "Ga", "Ga", "O", "O", "O", "O", "O", "O", "O", "O", "Ga", "Ga", "Ga", "Ga", "O", "O", "O", "O", "Ga", "Ga", "Ga", "Ga", "O", "O", "O", "O", "O", "O", "O", "O", "Ga", "Ga", "Ga", "Ga", "O", "O", "Ga", "O", "Ga", "O", "Ga", "Ga", "O", "O", "O", "O", "O", "O", "Zr", "Zr", "Zr", "Ir", "Zr", "Ga", "Ir", "Ir", "Ir", "Ir", "Ir", "Ir", "Ir", "Ir", "Zr", "Zr", "Zr", "Zr", "Ir", "Ir", "Ir", "Ir", "Ir", "Ir", "Ir", "Ir", "Zr", "Zr", "Zr", "Zr", "Ir", "Ir", "Ir", "Ir", "Ir", "Ir"], "cartesian_positions_angstrom": [[1.222, 5.592, -16.018], [-2.357, 8.635, -15.653], [-4.316, 4.079, -15.658], [-0.317, 0.892, -15.803], [-1.155, 4.024, -15.699], [-4.73, 7.4, -15.347], [-4.288, 10.378, -15.379], [-0.344, 7.276, -14.817], [-1.952, 11.054, -14.375], [1.09, 3.547, -14.197], [-2.633, 5.849, -14.176], [2.202, 7.448, -14.158], [0.823, 1.169, -13.461], [-1.748, 8.977, -12.978], [-2.692, 3.408, -12.809], [-0.098, 5.558, -12.733], [3.254, 5.318, -12.692], [-4.672, 5.93, -12.314], [1.524, 4.237, -11.951], [-4.607, 3.759, -11.848], [-3.218, 9.804, -11.794], [-1.248, 4.046, -11.622], [-0.023, 6.348, -10.784], [3.118, 6.14, -10.74], [-3.218, 6.239, -10.69], [-5.957, 6.13, -10.64], [1.514, 3.387, -10.297], [1.579, 8.461, -10.066], [-3.111, 9.416, -10.016], [-1.555, 8.43, -9.988], [-0.003, 9.409, -10.009], [0.094, 2.277, -9.914], [-1.408, 3.282, -9.965], [-4.649, 8.475, -9.83], [-1.587, 6.504, -9.677], [1.541, 6.525, -9.646], [0.06, 0.378, -9.616], [-4.577, 6.592, -9.37], [1.492, 4.682, -8.899], [-1.528, 4.7, -8.801], [-3.022, 10.79, -8.792], [-4.546, 4.611, -8.747], [0.012, 6.76, -8.167], [3.042, 6.742, -8.161], [-3.049, 6.743, -8.089], [-6.074, 6.716, -8.058], [0.008, 4.898, -7.446], [3.032, 4.872, -7.446], [-3.029, 4.849, -7.384], [-1.524, 10.971, -7.375], [-3.025, 2.917, -7.146], [-0.017, 2.957, -7.139], [-1.517, 9.049, -7.118], [-4.554, 9.082, -7.103], [0.008, 8.047, -6.824], [-1.51, 1.916, -6.819], [-6.088, 8.108, -6.813], [-3.042, 8.078, -6.786], [-3.051, 11.338, -6.254], [-4.551, 5.207, -6.243], [1.521, 5.208, -6.275], [-1.509, 5.223, -6.255], [0.003, 7.626, -5.035], [-1.518, 1.493, -5.033], [-3.039, 7.618, -5.018], [-6.08, 7.637, -5.034], [-3.038, 10.878, -4.484], [-4.557, 4.751, -4.484], [1.519, 4.751, -4.484], [-1.519, 4.751, -4.484], [0.0, 3.757, -4.196], [-4.557, 9.885, -4.196], [-3.038, 3.757, -4.196], [-1.519, 9.885, -4.196], [0.0, 1.848, -3.866], [-4.557, 7.976, -3.866], [1.519, 7.976, -3.866], [-1.519, 7.976, -3.866], [-3.038, 12.213, -3.178], [-4.557, 6.085, -3.178], [1.519, 6.085, -3.178], [-1.519, 6.085, -3.178], [0.0, 8.141, -2.462], [-1.519, 2.013, -2.462], [-3.038, 8.141, -2.462], [-6.076, 8.141, -2.462], [0.0, 6.251, -1.775], [3.038, 6.251, -1.775], [-3.038, 6.251, -1.775], [-6.076, 6.251, -1.775], [0.0, 4.341, -1.445], [3.038, 4.341, -1.445], [-3.038, 4.341, -1.445], [-1.519, 10.469, -1.445], [0.0, 9.476, -1.156], [-1.519, 3.348, -1.156], [-3.038, 9.476, -1.156], [1.519, 3.348, -1.156], [0.0, 0.476, -0.616], [-4.557, 6.604, -0.616], [1.519, 6.604, -0.616], [-1.519, 6.604, -0.616], [0.0, 9.008, 0.616], [-1.519, 2.88, 0.616], [-3.038, 9.008, 0.616], [1.519, 2.88, 0.616], [0.0, 0.008, 1.156], [-4.557, 6.136, 1.156], [1.519, 6.136, 1.156], [-1.519, 6.136, 1.156], [0.0, 5.143, 1.445], [3.038, 5.143, 1.445], [-3.038, 5.143, 1.445], [-6.076, 5.143, 1.445], [0.0, 3.233, 1.775], [-4.557, 9.361, 1.775], [-3.038, 3.233, 1.775], [-1.519, 9.361, 1.775], [0.0, 1.343, 2.462], [-4.557, 7.471, 2.462], [1.519, 7.471, 2.462], [-1.519, 7.471, 2.462], [0.0, 9.527, 3.178], [-1.519, 3.399, 3.178], [-3.038, 9.527, 3.178], [1.519, 3.399, 3.178], [0.0, 7.636, 3.866], [-1.519, 1.509, 3.866], [-3.038, 7.636, 3.866], [-6.076, 7.636, 3.866], [0.0, 5.727, 4.196], [3.038, 5.727, 4.196], [-3.038, 5.727, 4.196], [-6.076, 5.727, 4.196], [-4.557, 4.734, 4.484], [-1.519, 4.734, 4.484], [-3.038, 10.861, 4.484], [1.519, 4.734, 4.484], [0.001, 1.853, 5.033], [-4.556, 7.976, 5.057], [1.525, 7.995, 5.007], [-1.522, 8.006, 5.004], [-4.584, 4.284, 6.261], [-1.52, 4.258, 6.234], [-3.016, 10.429, 6.288], [1.546, 4.264, 6.257], [-1.526, 7.516, 6.755], [1.547, 7.503, 6.765], [0.009, 1.401, 6.815], [-4.553, 7.54, 6.863], [0.009, 6.531, 7.008], [3.06, 6.525, 7.114], [-3.036, 6.537, 7.108], [-6.074, 6.564, 7.178], [0.001, 4.641, 7.361], [-3.047, 4.621, 7.382], [3.08, 4.616, 7.448], [-1.524, 10.78, 7.496], [-2.982, 2.724, 8.034], [0.006, 2.78, 8.085], [-1.546, 8.796, 8.102], [-4.508, 8.877, 8.187], [-1.508, 4.875, 8.74], [1.608, 4.794, 8.794], [-4.559, 4.695, 8.794], [-2.958, 10.905, 8.974], [0.014, 8.919, 9.357], [1.448, 2.997, 9.492], [-1.493, 2.94, 9.48], [-3.023, 8.987, 9.607], [0.174, 7.08, 9.655], [3.15, 7.184, 9.894], [-1.456, 6.292, 9.955], [-6.058, 7.341, 10.022], [1.674, 6.148, 10.077], [-3.178, 6.958, 10.051], [-7.469, 6.128, 10.41], [-4.017, 5.202, 10.534], [-3.043, 3.428, 10.52], [-0.079, 3.492, 10.644], [-1.431, 8.879, 10.72], [-4.453, 9.279, 10.936], [1.518, 5.312, 11.69], [-1.196, 6.121, 11.791], [-5.059, 7.406, 11.835], [-0.262, 4.433, 12.504], [-1.052, 8.053, 12.634], [-2.945, 3.105, 12.683], [2.932, 4.32, 12.76], [-1.081, 1.603, 12.888], [-4.843, 4.869, 12.795], [-7.14, 5.955, 12.843], [1.154, 2.344, 13.938], [-2.753, 5.105, 14.219], [1.357, 7.279, 14.278], [-2.18, 10.01, 14.196], [-2.686, 7.596, 14.899], [1.248, 4.736, 15.055], [-5.172, 6.464, 15.202], [-1.345, 3.141, 15.409], [0.159, 9.327, 15.508], [3.772, 6.065, 15.472], [-4.407, 9.32, 15.625], [-0.716, 6.208, 15.567], [1.458, 6.77, 16.887], [-2.176, 9.801, 16.77], [0.958, 2.456, 16.758], [-2.92, 5.59, 16.794], [-3.001, 3.17, 17.891], [-6.766, 6.125, 17.728], [2.711, 4.61, 18.058], [-1.041, 7.648, 18.008], [-4.14, 7.675, 18.107], [-0.308, 4.559, 17.981], [-1.086, 1.576, 18.305], [-4.788, 4.864, 18.575], [-2.381, 5.407, 19.461], [1.163, 2.158, 19.501], [1.24, 7.131, 19.561], [-2.518, 9.933, 19.316]]}}], "notes_on_the_results": {"notes": ["at electron barriers under 0.31 eV the Fermi level is inside r²SCAN's own conduction band, whose electrons may hold the barrier up", "a negative interface energy may mean that the two crystals gain by reacting, or may come from where a free chemical potential was put in its range. The barrier is that of the arrangements found, and another search could give a different one", "the search could add or remove atoms at the chemical potentials given, as if from a reservoir, and the interface energy includes what that gained; had the two crystals been their only source, with pure elements left over, the same cells would give 1.21 J/m², or less if those elements reacted in turn", "the valence edge is the highest level on the k-mesh, without spin–orbit coupling, so the gap and the hole barrier may be a little over this method's converged values"]}, "run_times": ["structure search with the learned potential PET-MAD (220 atoms): 1,084 s on 16 vCPUs (AMD EPYC).", "r²SCAN relaxation (220 atoms): 535 s on 16 vCPUs (Intel Xeon).", "r²SCAN single point (220 atoms): 1,054 s on 60 vCPUs (Intel Xeon)."]}